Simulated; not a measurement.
{"formula": "ZrRh6Ge4", "space_group": "P-6m2", "property": "electric field gradients and quadrupole couplings", "method": {"name": "r²SCAN", "program": "dft", "known_error": "In our tests on 74 crystals, 83 quadrupole couplings of various elements lay typically 10% from the measured ones, and within 25% four times in five, though small ones can be far off."}, "notes": ["The gradients are for atoms at rest. Vzz is the tensor's principal value of largest size. A coupling is the size of eQVzz/h, for the isotope's tabulated quadrupole moment Q (Stone, IAEA, INDC(NDS)-0833, 2021). A site's number counts its element's sites in the structure's order."], "caution": "Some of these results are doubtful; see the notes after them.", "structure": {"cell": {"a": 7.152, "c": 3.737}, "sites": [["Zr", "1a", 0, 0, 0], ["Rh", "3j", 0.5333, 0.4667, 0], ["Rh", "3k", 0.1947, 0.8053, 0.5], ["Ge", "1c", "1/3", "2/3", 0], ["Ge", "3k", 0.8048, 0.1952, 0.5]], "relaxed_in": "r²SCAN", "starting_structure": "a calculated one, made by putting other elements into a structure from the Materials Project or the Crystallography Open Database and relaxing it with the learned potential PET-OMat"}, "values": {"sites": {"Zr": {"Vzz_1e21_V_per_m2": -4.2, "asymmetry": 0.0, "isotope": "91Zr", "quadrupole_coupling_size_MHz": 17.9, "highest_NQR_line_MHz": 5.37}, "Rh1": {"Vzz_1e21_V_per_m2": 5.77, "asymmetry": 0.88}, "Rh2": {"Vzz_1e21_V_per_m2": -5.77, "asymmetry": 0.61}, "Ge1": {"Vzz_1e21_V_per_m2": 1.59, "asymmetry": 0.0, "Vzz_axis": "along c", "isotope": "73Ge", "quadrupole_coupling_size_MHz": 7.53, "highest_NQR_line_MHz": 1.26}, "Ge2": {"Vzz_1e21_V_per_m2": 8.63, "asymmetry": 0.61, "Vzz_axis": "at right angles to c", "isotope": "73Ge", "quadrupole_coupling_size_MHz": 40.9, "highest_NQR_line_MHz": 6.61}}}, "ground_state": {"method": "r²SCAN", "program": "dft", "energy_above_hull_meV_per_atom": 11, "magnetic_order": "none"}, "notes_on_the_results": {"notes": ["By Löwdin's projections, Ge1's p orbital along the axis of Vzz holds 0.93 electrons, and the two across it 0.96 each on average; Ge2's p orbital along the axis of Vzz holds 0.87 electrons, and the two across it 0.99 each on average. These counts move charge from anions to cations, so they compare only between sites with like neighbours, and to about 0.03 electron. In our tests an imbalance of under 0.2 electron followed the gradient poorly.", "At Zr, Rh1 and Rh2, a coarser mesh of k-points may change the gradient by up to a quarter, or by 0.04 × 10²¹ V/m² where it is small.", "Where the asymmetry is near 1, Vzz's sign and axis say little."]}, "run_times": {"this_property": ["r²SCAN single point with electric field gradients, 2 runs (11 atoms): 31 s (637 k-points) and 59 s (1,377 k-points) on 4 vCPUs (AMD EPYC).", "r²SCAN single point (11 atoms, 637 k-points): 47 s on 4 vCPUs (AMD EPYC).", "Together these used 9.1 vCPU-minutes."]}}